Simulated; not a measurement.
{"formula": "Ti8Ta2Nb", "space_group": "C2/m", "property": "relaxed structure and formation energy", "method": {"name": "r²SCAN", "program": "dft", "known_error": "On alloys and other crystals with few anions or none in our tests, it missed measured formation enthalpies by 0.05 eV per atom and volumes by 1.5% on average. Its competing phases and elements may have used any of our builds. Put on one zero, their energies agreed within 0.13 meV per atom in nine of ten, but about one magnetic run in fifty ended in another state."}, "notes": ["The values with spin–orbit coupling rest on a further run, with no atom moved and the spins started along c. All the others leave it out.", "The hull is built from a list of measured and predicted phases of these elements, in the same method. Most of those were relaxed by a learned potential and then loosely by DFT, which in a few left the potential's cell as it was.", "In our tests the cohesive energies of 22 transition metals missed by 0.4 eV per atom on average, and a compound carries its elements' errors in proportion.", "The states at the Fermi level are averaged over about 0.1 eV.", "A label such as Ti1 counts that element's sites, in the structure's order.", "The formation energy is relative to ω-Ti (lower in r²SCAN than its usual form), bcc Ta and bcc Nb.", "Our list of phases has no other structure of this formula, so none was compared.", "r²SCAN can give a metal moments that are too large, or that the real one lacks, and can choose the wrong order."], "structure": {"cell": {"a": 14.134, "b": 4.651, "c": 6.878, "beta": 121.15}, "sites": [["Ti", "4i", 0.0983, 0, 0.7412], ["Ti", "4i", 0.1748, 0, 0.4472], ["Ti", "4i", 0.3521, 0, 0.8926], ["Ti", "4i", 0.4699, 0, 0.6664], ["Ta", "4i", 0.2832, 0, 0.2099], ["Nb", "2a", 0, 0, 0]], "relaxed_in": "r²SCAN", "before_relaxation": {"source": "a calculated one from the Alexandria database", "space_group": "C2/m", "cell": {"a": 13.621, "b": 4.71, "c": 6.935, "beta": 120.25}, "sites": [["Ti", "4i", 0.0982, 0, 0.7496], ["Ti", "4i", 0.1746, 0, 0.4434], ["Ti", "4i", 0.3489, 0, 0.8878], ["Ti", "4i", 0.4727, 0, 0.6696], ["Ta", "4i", 0.2884, 0, 0.2123], ["Nb", "2a", 0, 0, 0]]}}, "values": {"formation_energy_eV_per_atom": 0.09, "energy_above_hull_meV_per_atom": 92, "cohesive_energy_eV_per_atom": 5.35, "band_gap_eV": 0.0, "states_at_fermi_level_per_eV_per_atom": 1.25, "unenhanced_sommerfeld_coefficient_mJ_per_K2_per_mol_of_atoms": 2.94, "density_g_per_cm3": 7.19, "volume_Å3_per_atom": 17.59, "magnetic_order": "ferrimagnetic", "kind_of_order_is_decided_in_this_method": true, "net_moment_μB_per_formula_unit": 1.51, "formation_energy_with_spin_orbit_eV_per_atom": 0.087, "band_gap_with_spin_orbit_eV": 0.0, "states_at_fermi_level_with_spin_orbit_per_eV_per_atom": 1.27, "dimensions_of_bonding": 3, "is_polar": false, "nearest_neighbours_Å": {"Ti–Ti": 2.74, "Ti–Ta": 2.76, "Ti–Nb": 2.77}, "neighbours": {"Ti1": "10 Ti at 2.74 to 3.38 Å, 1 Nb at 2.77 Å and 3 Ta (2 at 2.78 and 1 at 2.92 Å)", "Ti2": "9 Ti at 2.74 to 3.38 Å, 3 Ta (1 at 2.76 and 2 at 3.14 Å) and 1 Nb at 2.78 Å", "Ti3": "8 Ti (3 at 2.76 to 2.81 and 5 at 3.18 to 3.23 Å), 3 Ta (1 at 2.81 and 2 at 2.86 Å) and 2 Nb at 2.95 Å", "Ti4": "9 Ti (7 at 2.76 to 2.92 and 2 at 3.38 Å), 2 Ta at 2.87 and 3.13 Å and 2 Nb at 3.14 Å", "Ta": "11 Ti at 2.76 to 3.14 Å, 2 Ta at 3.44 Å and 1 Nb at 3.48 Å", "Nb": "12 Ti at 2.77 to 3.14 Å and 2 Ta at 3.48 Å"}, "lowest_mixture_of_other_formulas": [{"formula": "Ti", "share_of_atoms": 0.727}, {"formula": "Ta2Nb3", "space_group": "C2/m", "share_of_atoms": 0.151, "formation_energy_eV_per_atom": -0.005, "structure_is_by_analogy": true}, {"formula": "Ta", "space_group": "P-42_1m", "share_of_atoms": 0.121, "formation_energy_eV_per_atom": -0.01, "lies_below_the_elements_reference": true, "structure_is_from": "the Materials Project"}], "energy_above_that_mixture_meV_per_atom": 92}, "notes_on_the_results": {"notes": ["DFT reaches this structure both by itself and after a learned potential has taken the relaxation's first steps. No distortion of lower symmetry was looked for, except any that an order of spins or orbitals brings, so the crystal may be unstable against one."]}, "run_times": {"relaxation_and_ground_state": ["The learned potential PET-MAD, first guess at the structure, which DFT may not use (11 atoms): 15 s on 4 vCPUs (AMD EPYC).", "r²SCAN single point, 3 runs (11 atoms): from 14 s (240 k-points, light settings) to 54 s (48 k-points, spin-polarised) on 4 vCPUs, summing to 93 s.", "r²SCAN single point, 51 runs (spin-polarised): from 13 s (11 atoms, 240 k-points, light settings) to 1.9 min (22 atoms, 144 k-points, light settings) on 16 vCPUs, summing to 29 min.", "r²SCAN relaxation, 4 runs (spin-polarised): from 17 s (11 atoms, 80 k-points, 6 steps) to 86 s (22 atoms, 96 k-points, 11 steps) on 16 vCPUs (AMD EPYC), summing to 3.8 min.", "r²SCAN single point, 10 runs (spin-polarised, light settings): from 28 s (11 atoms, 240 k-points) to 4.8 min (22 atoms, 144 k-points) on 16 vCPUs, summing to 27 min.", "r²SCAN single point with band energies (11 atoms, 480 k-points, bands at 296 k-points, spin-polarised): 47 s on 16 vCPUs (AMD EPYC).", "r²SCAN single point with density of states (11 atoms, 135 k-points, 1,080-point k-mesh for the density of states, spin-polarised): 20 s on 16 vCPUs (AMD EPYC).", "r²SCAN+SOC single point with density of states (11 atoms, 135 k-points, 1,080-point k-mesh for the density of states): 94 s on 16 vCPUs (AMD EPYC).", "Together these used 17 vCPU-hours."]}}